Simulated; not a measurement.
{"formula": "Pb2OsO5(OH)", "space_group": "Cm", "property": "band gap", "method": {"name": "HSE06, without phonons or spin–orbit coupling", "program": "dft", "known_error": "We have no test on such magnets, and in our tests on 44 magnetic insulators of 3d metals HSE06 missed the measured gap by 0.7 eV on average."}, "notes": ["Whether the gap is direct is judged in the zone of the magnetic cell, which is twice as large as the crystal's primitive cell and folds its bands.", "In our tests on eight semiconductors of Ru or Ir, HSE06's gaps were 0.3 eV wider than measured on average, and r²SCAN's were the nearer in six.", "Spin–orbit coupling, which is left out, may narrow or close this gap.", "In our tests on 186 insulators with lead, it took 0.3 eV off the gap in the median, and up to 1.4.", "An atomic sphere holds only a third to three quarters of a 4d or 5d ion's spin.", "The remaining notes are on the crystal's structure and ground state.", "r²SCAN can choose the wrong magnetic order, or give one to a crystal that really has none."], "caution": "Some of these results are doubtful; see the notes after them.", "structure": {"cell": {"a": 7.567, "b": 9.191, "c": 5.213, "beta": 130.7}, "sites": [["Pb", "4b", 0, 0.2042, 0], ["Os", "2a", 0.4647, 0, 0.3871], ["O", "2a", 0.1391, 0, 0.8646], ["O", "2a", 0.2169, 0, 0.3913], ["O", "2a", 0.5686, 0, 0.1719], ["O", "2a", 0.7337, 0, 0.8253], ["O", "4b", 0.4473, 0.2067, 0.3936], ["H", "2a", 0.1585, 0, 0.6968]], "relaxed_in": "r²SCAN", "starting_structure": "a calculated one from the Alexandria database"}, "values": {"band_gap_eV": 1.28, "gap_type": "indirect", "least_direct_gap_eV": 1.42, "band_gap_with_spin_orbit_eV": null, "sizes_of_the_largest_moments_within_atomic_spheres_μB": {"Os": 0.33}}, "ground_state": {"method": "r²SCAN", "program": "dft", "energy_above_hull_meV_per_atom": 0, "band_gap_eV": 0.35, "band_gap_with_spin_orbit_eV": 0.24, "magnetic_order": "antiferromagnetic"}, "notes_on_the_results": {"notes": ["HSE06 can hold up moments and open a false gap in a compound of a 4d or 5d metal that is really a metal, as many ruthenates and molybdates are.", "HSE06 with spin–orbit coupling isn't set up here for magnets. The change that the coupling makes in r²SCAN would leave a gap of 1.17 eV, but what it does to this partly filled shell there needn't hold in HSE06."]}, "run_times": {"this_property": ["HSE06 single point with band energies (20 atoms, 30 k-points, bands at 8 k-points, spin-polarised): 2.2 min on 16 vCPUs (Intel Xeon)."]}}